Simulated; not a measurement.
{"formula": "V2Rh3Si", "space_group": "Cmmm", "property": "magnetic ground state among collinear orders", "method": {"name": "r²SCAN", "program": "dft", "known_error": "On metals of V to Ni other than oxides and halides in our tests, it told rightly whether a magnet has a net moment or is an antiferromagnet in 82 of 96, made strong magnets' net moments 14% too large on average, and gave moments to 13 of 22 that have no magnetic order. Its competing phases and elements may have used any of our builds. Put on one zero, their energies agreed within 0.13 meV per atom in nine of ten, but about one magnetic run in fifty ended in another state."}, "notes": ["The moments are spins alone, and a site's is that within a sphere whose radius is about 0.4 of its atom's shortest bond.", "A label such as V1 counts that element's sites, in the structure's order.", "The polarisation is averaged over about 0.1 eV.", "Moments that are too large can reverse the polarisation's sign, as they do in iron.", "In our tests r²SCAN made most magnetic metals' net moments too large, a few by over half. A weak moment can be several times too large, and even a large one may not be real."], "caution": "Some of these results are doubtful; see the notes after them.", "structure": {"cell": {"a": 3.924, "b": 11.885, "c": 6.868}, "sites": [["V", "2a", 0, 0, 0], ["V", "2d", 0, 0, 0.5], ["V", "4i", 0, 0.3284, 0], ["Rh", "4l", 0, 0.5, 0.2596], ["Rh", "8n", 0, 0.1697, 0.2786], ["Si", "4j", 0, 0.3408, 0.5]], "relaxed_in": "r²SCAN", "starting_structure": "a calculated one from the Alexandria database"}, "values": {"magnetic_order": "ferrimagnetic", "kind_of_order_is_decided_in_this_method": true, "net_moment_μB_per_formula_unit": 0.58, "magnetisation_T": 0.084, "site_moments_μB": {"V1": 1.49, "V2": 1.1, "V3": [-0.37, -1.34], "Rh1": 0.03, "Rh2": 0.03}, "spin_polarisation_at_fermi_level_percent": 36, "list_of_orders": [{"order": "the ground state's order (spins opposed in none of the V3–V3 pairs at 2.69 Å, all of the V1–V3 pairs at 2.84 Å, none of the V1–V2 pairs at 3.43 Å and all of the V1–V3 pairs at 3.90 Å)", "energy_meV_per_magnetic_atom": -0.1}, {"order": "spins opposed in none of the V3–V3 pairs at 2.69 Å, all of the V1–V3 pairs at 2.84 Å, half of the V1–V2 pairs at 3.43 Å and all of the V1–V3 pairs at 3.90 Å", "energy_meV_per_magnetic_atom": 6.4}, {"order": "spins opposed in half of the V3–V3 pairs at 2.69 Å, half of the V1–V3 pairs at 2.84 Å, all of the V1–V2 pairs at 3.43 Å and none of the V1–V3 pairs at 3.90 Å", "energy_meV_per_magnetic_atom": 10.7}, {"order": "spins opposed in all of the V3–V3 pairs at 2.69 Å, all of the V1–V3 pairs at 2.84 Å, none of the V1–V2 pairs at 3.43 Å and none of the V1–V3 pairs at 3.90 Å", "energy_meV_per_magnetic_atom": 23}]}, "ground_state": {"method": "r²SCAN", "program": "dft", "energy_above_hull_meV_per_atom": 54}, "notes_on_the_results": {"notes": ["By their coarse meshes of k-points, the list's energies can be several meV off.", "Spins are opposed in all of the V1–V3 pairs at 2.83 Å and in none of the V1–V2 pairs at 3.43 Å.", "This is the lowest state found from 21 collinear starts. The list's distances and energies, per magnetic atom, are from rougher runs with fewer k-points, on the structure relaxed from parallel spins. With the two compared states relaxed and with the full k-points, none of them lies lower. Some spins of a parallel start turned over by themselves, so there is no relaxed parallel state to compare with. The list leaves out further states, from +13.6 up. The atoms that count as magnetic here are 3/4 of the V.", "In its magnetic order, a distortion shifts atoms by up to 0.02 Å, which is averaged out in the structure that is given."]}}